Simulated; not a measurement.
{"formula": "AgBi2SbS6", "space_group": "R3", "property": "surface energy and band edges", "of": {"face": "(0 1 -1 2)", "terminations": ["S, with S at 0.18 Å and Bi at 0.49 Å beneath it as cut", "Ag, with 2 S at 0.20 Å beneath it as cut"]}, "method": {"name": "r²SCAN+rVV10 on a slab, with HSE06 for the band edges that are marked so", "program": "dft", "known_error": "We haven't tested such a face's values against measurement."}, "notes": ["The cut breaks 4.1 Bi–S (2.90 Å), 2.0 Ag–S (2.45 Å) and 2.0 Sb–S (2.50 Å) bonds per nm², for the two new faces together.", "The slab's two sides differ, so its energy and stress are their means, and any pair of numbers is in the order of the terminations.", "The slab is bare and stoichiometric. A learned potential (PET-OMat) chose its cut and starting positions, from which r²SCAN+rVV10 relaxed it, with its middle held. A reconstruction may have been missed.", "The remaining notes are on the crystal's structure and ground state.", "r²SCAN+rVV10 puts Cu's and Ag's filled d levels too high, so such a compound's gap is typically 0.6 to 1.1 eV too narrow, and can close."], "caution": "Some of these results are doubtful; see the notes after them.", "structure": {"cell": {"a": 6.931, "c": 17.429}, "sites": [["Ag", "3a", 0, 0, 0], ["Bi", "3a", 0, 0, 0.2288], ["Bi", "3a", 0, 0, 0.7499], ["Sb", "3a", 0, 0, 0.4355], ["S", "9b", 0.0057, 0.4038, 0.1815], ["S", "9b", 0.0588, 0.6799, 0.0072]], "relaxed_in": "r²SCAN+rVV10", "starting_structure": "a calculated one from the Alexandria database", "slab": {"atoms": 50, "thickness_A": 24.7, "surface_cell": {"a": 6.93, "b": 7.05, "gamma": 90.0}}}, "values": {"mean_surface_energy_J_per_m2": 0.48, "ionisation_energy_eV": null, "electron_affinity_eV": null, "mean_tensile_surface_stress_averaged_over_directions_N_per_m": 0.0, "outer_atoms_move_out_from_slab_middle_A": [{"S": 0.03}, {"Ag": -0.64}]}, "ground_state": {"method": "r²SCAN+rVV10", "program": "dft", "energy_above_hull_meV_per_atom": 69, "magnetic_order": "none"}, "notes_on_the_results": {"notes": ["Once relaxed, the slab seems to have an electric field inside, which tilts its levels from one face to the other. So its levels are unreliable, and aren't given as values.", "The slab has a gap of at most 0.2 eV, because its faces have states of their own or charge passes between them. Moments or a larger reconstruction could widen the gap and lower the energy.", "The values leave out spin–orbit coupling, which takes the crystal's gap from 0.85 to 0.80 eV, and can move both band edges.", "Another cut of this face, which the learned potential puts about as low or lower, wasn't calculated to the end or failed a check."]}, "run_times": {"this_property": ["The learned potential PET-OMat, first guess at the structure, which DFT may not use (10 atoms): 11 s on 4 vCPUs (Intel Xeon).", "The learned potential PET-OMat, screening and relaxations of candidate slabs, 4 runs (at most 128 atoms): from 65 s (1 face) to 7.3 min (14 faces) on 16 vCPUs, summing to 11 min.", "r²SCAN+rVV10 single point, 27 runs: from 12 s (30 atoms, 9 k-points, cell with vacuum) to 6.6 min (50 atoms, 64 k-points, cell with vacuum) on 16 vCPUs, summing to 47 min.", "r²SCAN+rVV10 single point, 4 runs (10 atoms): from 21 s to 38 s (both of those: 150 k-points) on 4 vCPUs (AMD EPYC), summing to 2.2 min.", "r²SCAN+rVV10 relaxation in a fixed cell, 5 runs (cell with vacuum): from 57 s (30 atoms, 16 k-points, 8 steps) to 6.0 min (50 atoms, 16 k-points, 8 steps) on 16 vCPUs (Intel Xeon), summing to 13 min.", "r²SCAN+rVV10 single point with band energies, 2 runs (bands at 20 k-points, cell with vacuum): 74 s (40 atoms, 20 k-points) and 2.6 min (50 atoms, 64 k-points) on 16 vCPUs (Intel Xeon).", "r²SCAN+rVV10 single point with band energies, 2 runs (10 atoms, bands at 1 k-point): 13 s (4×4×4 k-mesh) and 14 s (98 k-points) on 4 vCPUs (AMD EPYC).", "HSE06 single point with band energies (10 atoms, 4×4×4 k-mesh, bands at 2 k-points): 36 s on 16 vCPUs (AMD EPYC).", "HSE06 single point, 3 runs: from 18 s (10 atoms, 4×4×4 k-mesh) to 99 s (30 atoms, 9 k-points, cell with vacuum) on 16 vCPUs, summing to 3.6 min.", "Together these used 21 vCPU-hours.", "These runs were for 8 cuts of its faces together."]}}